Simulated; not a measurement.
{"formula": "LiYMo2O8", "space_group": "I-4", "property": "spin–orbit splittings at the band edges", "method": {"name": "r²SCAN with spin–orbit coupling", "program": "dft", "known_error": "In our tests on 11 semiconductors with no atom heavier than tellurium, r²SCAN's split-off energies were typically 5% under the measured ones (in Carrier and Wei, arXiv:cond-mat/0403409), while its gaps are usually too narrow, and its spin splittings have had only one test against measurement (Sakano et al., arXiv:1205.3005)."}, "notes": ["The bands, and so the gap, were made self-consistent with spin–orbit coupling, with no atom moved.", "The remaining notes are on the crystal's structure and ground state.", "In a wide-gap oxide of Ti, V, Nb, Ta, Mo or W, the gap in r²SCAN is typically 0 to 15% below the measured edge of absorption, by our tests."], "values": {"r²SCAN_gap_without_the_coupling_eV": 3.56, "r²SCAN_gap_with_the_coupling_eV": 3.55, "valence_top_at": "Γ", "conduction_bottom_at": "Γ", "valence_spin_splitting_meV": 0, "valence_spin_splitting_coefficient_α_eV_Å": "under 0.05", "conduction_spin_splitting_meV": 0, "conduction_spin_splitting_coefficient_α_eV_Å": "under 0.05"}, "structure": {"cell": {"a": 5.134, "c": 11.064}, "sites": [["Li", "2a", 0, 0, 0], ["Y", "2c", 0, 0.5, 0.25], ["Mo", "2b", 0, 0, 0.5], ["Mo", "2d", 0, 0.5, 0.75], ["O", "8g", 0.1544, 0.244, 0.4113], ["O", "8g", 0.1597, 0.7475, 0.8346]], "relaxed_in": "r²SCAN", "starting_structure": "a calculated one from the Materials Project"}, "ground_state": {"method": "r²SCAN", "program": "dft", "energy_above_hull_meV_per_atom": 4, "magnetic_order": "none"}, "notes_on_the_results": {"notes": ["Without the coupling, neither edge is a threefold level that lies clear of the other bands, so no split-off energy is given.", "Spins at the valence edge: the band's two branches lie within 1 meV of each other. Near Γ they have no splitting that is linear in k, or one with a coefficient under 0.05 eV Å.", "Spins at the conduction edge: the band's two branches lie within 1 meV of each other. Near Γ they have no splitting that is linear in k, or one with a coefficient under 0.05 eV Å. The fit gives about 0.009, which is too small to be resolved here."]}, "run_times": {"this_property": ["r²SCAN+SOC single point with band energies (12 atoms, 75 k-points, with a search for the band edges over many further k-points): 22 s on 16 vCPUs (Intel Xeon)."]}}